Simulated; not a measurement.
{"formula": "LaIr4B4", "space_group": "P4_2/n", "property": "core-level binding energy in X-ray photoemission", "of": {"line": "La 3d5/2"}, "method": {"name": "HSE06 without the valence electrons' spin–orbit coupling, with a core electron lifted to the Fermi level on one atom in a supercell of 36 atoms, and the valence electrons relaxed (ΔSCF)", "program": "dft", "known_error": "In our tests without moments, this calculation in HSE06 put 15 measured lines of elements past Ti too low by 0.4 to 2.8 eV, so only differences between one element's crystals should be set against measurements."}, "notes": ["A real line of La is often split, since a hole can change the filling of the f shell or couple to it, and this gives only one energy for it.", "The energies are the calculation's own, with no measured line to set their scale. In the supercell, the DFT code's search for a lower state of the electrons was off. Satellites, vibrations and surfaces are left out.", "The remaining notes are on the crystal's structure and ground state.", "A real form can lie above another if it is made at high pressure or temperature. DFT can also misrank two forms, as r²SCAN puts rutile above anatase, and hcp Co above bcc."], "caution": "The crystal's structure or ground state is in some doubt; see the notes after the results.", "structure": {"origin_choice": 2, "cell": {"a": 7.717, "c": 3.96}, "sites": [["La", "2a", 0.25, 0.25, 0.25], ["Ir", "8g", 0.0909, 0.6408, 0.1438], ["B", "8g", 0.0296, 0.9082, 0.1445]], "relaxed_in": "r²SCAN", "starting_structure": "a measured one from the Crystallography Open Database"}, "values": {"binding_energy_from_the_fermi_level_eV": 827.58, "counted_from": "the Fermi level"}, "ground_state": {"method": "r²SCAN", "program": "dft", "energy_above_hull_meV_per_atom": 10, "magnetic_order": "none"}, "notes_on_the_results": {"notes": ["The same calculation in plain r²SCAN gives 829.48 eV. Part of that difference is the core's own, and alike in all of the element's crystals.", "The remaining notes are on the crystal's structure and ground state.", "The crystal lies 10 meV per atom above another structure of this formula, one from our own calculations in space group P-1."]}, "run_times": {"this_property": ["HSE06 single point (18 atoms, 90 k-points): 38 s on 16 vCPUs (AMD EPYC).", "HSE06 ΔSCF core-level binding energy from a ground state and a spin-polarised core-hole run (36 atoms, 45 k-points): 63 min on 16 vCPUs (AMD EPYC).", "r²SCAN single point (18 atoms, 90 k-points): 16 s on 4 vCPUs (AMD EPYC).", "r²SCAN ΔSCF core-level binding energy from a ground state and a spin-polarised core-hole run (36 atoms, 45 k-points): 2.7 min on 16 vCPUs (AMD EPYC).", "Together these used 18 vCPU-hours."]}}